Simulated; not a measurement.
{"property": "formation energy and charge levels of a defect in a 2D semiconductor or insulator", "host": "monolayer WSe₂ (2H) under 2% biaxial compression", "formula": "WSe2", "defect": "Se on a site of W", "symbol": "Se_W", "series": ["Atoms on a site of W, in monolayer WSe₂ under 2% biaxial compression, with what is put in changing", "Se_W in monolayer WSe₂, with the biaxial strain changing"], "method": "Plane-wave PAW DFT in our DFT code, on a free-standing monolayer that repeats only in its plane, with no symmetry and no vibrations. r²SCAN+rVV10 made 84 rough relaxations in a cell of 48 sites at one k-point, from different sites, remade bonds, random moves and net spins, and from the lowest neutral shapes among 120 relaxations in the learned potential PET-MAD and in another. r²SCAN+rVV10 relaxed the lowest few at each charge in the main cell of 108 sites at Γ, and HSE06, which has no dispersion here, relaxed the lowest few of those, and each charge's shape at the next. r²SCAN+rVV10 also tried HSE06's lowest. rev-vdW-DF2 relaxed only r²SCAN+rVV10's lowest, or failing that HSE06's. Each of these three functionals has its own lattice, which is strained and held. Forces were brought under 0.025 eV/Å. The charges from −2 to +2 were tried. The screened hybrid is a single point on HSE06's structure. It is r²SCAN with a share of exact exchange that follows the sheet's calculated screening, from 7% at short range to 100% at long range. Spin–orbit coupling is only in the values that name it, which are single points with any moment along the normal. Each listed charge's lowest state in the main cell was tested by our DFT code's search for lower electronic states. A charged cell is corrected to a lone defect by our own form of the dielectric-slab correction (after Komsa and others, Phys. Rev. X 4, 031044), with r²SCAN+rVV10's static polarisabilities and the far atoms' potentials.", "lab_check_and_known_error": "This kind missed its lab check for levels, sites and ionisation energies, and passed it for the type of doping. The levels were measured by tunnelling in Mo and W dichalcogenides on substrates, while these sheets are free, and are themselves uncertain by 0.1 to 0.35 eV. With spin–orbit shifts added, HSE06's one-electron levels missed 21 measured depths by 0.30 eV on average (14% of the gap, against a mark of 10%), mostly by being shallower, and ordered 87% of clearly different pairs rightly. Its charge transition levels missed 12 by 0.29 eV (15%), the screened hybrid's by 0.27 (14%), and both ordered only 55% rightly. HSE06 had the measured type of doping in 24 of 26 cases, and the site, shape or spin in 10 of 14, some of them measured on thicker crystals, and two hosts' ionisation energies missed by 3% on average. Before doubtful measurements were set aside those were 25 of 29, 10 of 15 and, for three hosts, 6%. No formation energy was checked against a measurement. In r²SCAN+rVV10, and mostly in Mo and W dichalcogenides, a cell about twice as large moved formation energies and levels by 0.02 eV on average (under 1% of the mean energy or gap), though a shallow carrier's can move by 0.2. In that functional VASP repeated 49 formation energies to 0.02 eV on average (0.7% of their mean size), and 99 levels to under 0.01 eV (0.3% of the gap). In 59 cases from across this kind, a search with three times the starts found an HSE06 state that was over 0.1 eV lower (4% of a typical gap) at 10 of 195 charges, by up to 0.85 eV, though at none in a Mo or W dichalcogenide.", "definitions": "A defect counts as named while its guests stay near their sites and no other atom leaves its own by most of a bond. Other defects of the same atoms, such as swaps, weren't searched in full. Charge transition levels are thermodynamic, between the lowest shapes and spins found at each charge, and include the weakly screened energy of charging a sheet in vacuum. Of the band gaps, only the screened hybrid's and G₀W₀'s have that energy too, so a level just beyond another method's edge (a negative depth) can be inside a free sheet's gap. The screened hybrid's depths can be a few tenths of an eV too large, as its gap is mostly wider than G₀W₀'s and lacks spin–orbit coupling. A substrate or a dielectric would narrow the gap, and make donors and acceptors shallower. A carrier spreads over the cell if its mean weight on the outer half of the atoms is over 60% of that on all. A charge that is only such a carrier isn't counted, and a method that doesn't hold a charge has no value for its levels. A defect that is positive at mid-gap acts as a donor, and one that is negative as an acceptor, while a neutral one may still be a deep trap. There two charges are given where a level lies within 0.1 eV, and a neutral defect's spread carrier counts as given up. The screening length is 2π times the in-plane polarisability. One-electron levels are Kohn–Sham eigenvalues above that method's valence band, aligned by the far atoms with no charge correction. They're among the ten bands on either side of the last filled one, less those that spread over the cell. Without spin or spin–orbit coupling each holds two electrons. HSE06's solid reservoirs have r²SCAN+rVV10's cells, which are scaled to its own minimum unless they hold layers, chains or molecules. In a limit that is rich in one of the host's elements, the monolayer sets the other's, and no further compound is considered. A method in which the monolayer is unstable against its elements has no such limits. Heights count from the bent sheet, and nearest atoms are in Å from the defect's middle, with z along the normal. Moments are Hirshfeld's. A small v is a vacancy.", "notes": ["Se_W(0) has opposed moments in HSE06, which favours them, so it may be a broken-symmetry stand-in for the true spin state. Its largest moment is 0.4 μB there, and 0.0 in r²SCAN+rVV10, where a search found a state only 4 meV lower, probably with moments.", "Se_W(-2) fits the model of its charge poorly, so its correction is less sure.", "In HSE06 the level to the charge +2 lies well inside the valence band, and isn't listed.", "In the screened hybrid the charge -2 is stable over less than 0.15 eV, which is within the method's error."], "host_values": {"lattice_constants_Å": {"HSE06": [3.221], "r²SCAN+rVV10": [3.233], "rev-vdW-DF2": [3.238]}, "bonds_in_HSE06_Å": {"W–Se": [2.51]}, "band_gap_eV": {"HSE06": 2.15, "screened hybrid": 2.67, "r²SCAN+rVV10": 1.77, "rev-vdW-DF2": 1.55, "r²SCAN+rVV10 with spin–orbit coupling": 1.42}, "valence_band_from_the_vacuum_eV": {"HSE06": -5.4, "screened hybrid": -5.7, "r²SCAN+rVV10": -5.26, "rev-vdW-DF2": -5.24, "r²SCAN+rVV10 with spin–orbit coupling": -5.03}, "static_screening_length_in_r²SCAN+rVV10_Å": 43.5, "formation_energy_eV_per_formula_unit": {"HSE06": -1.9, "r²SCAN+rVV10": -1.58, "rev-vdW-DF2": -1.44}}, "formation_energy_when_neutral_eV": {"from solid Se (P3_121) and bcc W": {"HSE06": 6.09, "r²SCAN+rVV10": 5.61, "rev-vdW-DF2": 5.21}, "W-rich": {"HSE06": 7.04, "r²SCAN+rVV10": 6.4, "rev-vdW-DF2": 5.93}, "Se-rich": {"HSE06": 4.18, "r²SCAN+rVV10": 4.03, "rev-vdW-DF2": 3.76}}, "charge_with_the_Fermi_level_at_mid_gap": {"HSE06": "0", "screened hybrid": "0", "r²SCAN+rVV10": "0", "rev-vdW-DF2": "0"}, "charges_stable_within_the_gap": {"HSE06": [1, 0, -1], "screened hybrid": [1, 0, -1, -2]}, "charge_transition_levels": [{"transition": "(+1/0)", "from_the_vacuum_eV": {"HSE06": -5.21, "screened hybrid": -5.22, "r²SCAN+rVV10": -5.2, "rev-vdW-DF2": -5.28, "r²SCAN+rVV10 with spin–orbit coupling": -5.15}, "above_the_valence_band_eV": {"HSE06": 0.2, "screened hybrid": 0.48, "r²SCAN+rVV10": 0.06, "rev-vdW-DF2": -0.05, "r²SCAN+rVV10 with spin–orbit coupling": -0.13}, "below_the_conduction_band_eV": {"HSE06": 1.95, "screened hybrid": 2.19, "r²SCAN+rVV10": 1.7, "rev-vdW-DF2": 1.59, "r²SCAN+rVV10 with spin–orbit coupling": 1.55}}, {"transition": "(0/-1)", "from_the_vacuum_eV": {"HSE06": -4.14, "screened hybrid": -4.16, "r²SCAN+rVV10": -4.17, "rev-vdW-DF2": -4.17, "r²SCAN+rVV10 with spin–orbit coupling": -4.13}, "above_the_valence_band_eV": {"HSE06": 1.26, "screened hybrid": 1.54, "r²SCAN+rVV10": 1.1, "rev-vdW-DF2": 1.06, "r²SCAN+rVV10 with spin–orbit coupling": 0.89}, "below_the_conduction_band_eV": {"HSE06": 0.89, "screened hybrid": 1.13, "r²SCAN+rVV10": 0.67, "rev-vdW-DF2": 0.48, "r²SCAN+rVV10 with spin–orbit coupling": 0.53}}, {"transition": "(-1/-2)", "from_the_vacuum_eV": {"HSE06": -3.06, "screened hybrid": -3.08, "r²SCAN+rVV10": -3.1, "rev-vdW-DF2": -3.2, "r²SCAN+rVV10 with spin–orbit coupling": -3.08}, "above_the_valence_band_eV": {"HSE06": 2.34, "screened hybrid": 2.62, "r²SCAN+rVV10": 2.17, "rev-vdW-DF2": 2.04, "r²SCAN+rVV10 with spin–orbit coupling": 1.94}, "below_the_conduction_band_eV": {"HSE06": -0.19, "screened hybrid": 0.05, "r²SCAN+rVV10": -0.4, "rev-vdW-DF2": -0.49, "r²SCAN+rVV10 with spin–orbit coupling": -0.52}}], "agreement_of_the_methods": "HSE06, r²SCAN+rVV10 and rev-vdW-DF2 agree on the sign of the formation energy from the elements, and span 0.88 eV, or 14% of the largest. HSE06, screened hybrid, r²SCAN+rVV10 and rev-vdW-DF2 agree on its charge at mid-gap. From the vacuum, the 4 functionals' (+1/0) levels span 0.08 eV, or 4% of HSE06's gap. From the vacuum, the 4 functionals' (0/-1) levels span 0.03 eV, or 1% of HSE06's gap. From the vacuum, the 4 functionals' (-1/-2) levels span 0.14 eV, or 7% of HSE06's gap.", "states": [{"charge": 1, "method": "HSE06", "net_spin_μB": 1, "structure": "One Se lies 0.70 Å sideways from a site of W, with 4 Se at 2.50 Å and 2 W at 2.73 Å. From it, that site's other neighbours are 2 Se at 3.10 Å.", "largest_moments_μB": ["W 0.24", "W 0.23", "W 0.18", "W 0.16"], "Bader_charges_e": ["Se +0.18"], "one_electron_levels_in_the_gap_eV": {"HSE06": ["0.16: up, filled, 68% on W, 32% on Se", "0.80: up, empty, 50% on Se, 50% on W", "1.81: up, empty, 52% on W, 48% on Se", "2.02: up, empty, 51% on Se, 49% on W", "0.79: down, empty, 67% on W, 33% on Se", "1.13: down, empty, 55% on W, 45% on Se", "1.89: down, empty, 54% on Se, 46% on W"], "r²SCAN+rVV10 with spin–orbit coupling": ["0.00: filled", "0.26: empty", "0.35: empty", "0.57: empty", "1.20: empty", "1.25: empty"]}, "charge_correction_eV": 0.75, "nearest_atoms": ["Se 0.00 0.00 0.00", "Se 1.77 -0.28 1.73", "Se 1.77 -0.28 -1.73", "Se -1.78 -0.29 1.73", "Se -1.78 -0.29 -1.73", "Se 0.00 2.64 1.64", "Se 0.00 2.64 -1.64", "W 1.66 -2.16 0.00", "W -1.66 -2.16 0.00", "W -1.59 3.58 0.00", "W 1.60 3.58 0.00", "W 3.34 0.68 0.00", "W -3.34 0.67 0.00", "Se 0.00 -3.03 1.69", "Se 0.00 -3.03 -1.69"], "next_states_found": [{"higher_by_eV": {"HSE06": 0.27}, "net_spin_μB": 3, "structure": "One Se lies 0.72 Å sideways from a site of W, with 4 Se at 2.50 Å and 2 W at 2.70 Å. From it, that site's other neighbours are 2 Se at 3.09 Å."}]}, {"charge": 0, "method": "HSE06", "net_spin_μB": 0, "structure": "One Se lies 0.70 Å sideways from a site of W, with 4 Se at 2.49 Å and 2 W at 2.73 Å. From it, that site's other neighbours are 2 Se at 3.09 Å.", "largest_moments_μB": ["W 0.36", "W -0.36", "W 0.17", "W -0.17"], "Bader_charges_e": ["Se +0.20"], "one_electron_levels_in_the_gap_eV": {"HSE06": ["0.04: up, filled, 88% on Se, 12% on W", "0.31: up, filled, 63% on W, 37% on Se", "1.21: up, empty, 57% on W, 43% on Se", "1.92: up, empty, 53% on Se, 47% on W", "0.04: down, filled, 88% on Se, 12% on W", "0.31: down, filled, 63% on W, 37% on Se", "1.21: down, empty, 57% on W, 43% on Se", "1.92: down, empty, 53% on Se, 47% on W"], "r²SCAN+rVV10 with spin–orbit coupling": ["0.15 (×2): filled", "0.59 (×2): empty", "1.24 (×2): empty"]}, "nearest_atoms": ["Se 0.00 0.00 0.00", "Se -0.64 1.67 1.74", "Se -0.64 1.67 -1.74", "Se 1.13 -1.39 1.74", "Se 1.13 -1.39 -1.74", "Se -2.26 -1.31 1.65", "Se -2.27 -1.31 -1.65", "W 2.70 -0.38 0.00", "W 1.02 2.53 0.00", "W -3.88 -0.39 0.00", "W -2.28 -3.16 0.00", "W -2.26 2.54 0.00", "W 1.07 -3.23 0.00", "Se 2.62 1.51 1.68", "Se 2.62 1.51 -1.68"], "next_states_found": [{"higher_by_eV": {"HSE06": 0.06}, "net_spin_μB": 2, "structure": "One Se lies 0.66 Å sideways from a site of W, with 4 Se at 2.49 Å and 2 W at 2.75 Å. From it, that site's other neighbours are 2 Se at 3.10 Å."}]}, {"charge": -1, "method": "HSE06", "net_spin_μB": 1, "structure": "One Se lies 0.69 Å sideways from a site of W, with 4 Se at 2.49 Å and 2 W at 2.73 Å. From it, that site's other neighbours are 2 Se at 3.08 Å.", "largest_moments_μB": ["W 0.36", "W 0.33", "Se 0.12", "Se 0.12", "W -0.06", "W -0.06"], "Bader_charges_e": ["Se +0.22"], "one_electron_levels_in_the_gap_eV": {"HSE06": ["0.07: up, filled, 88% on Se, 12% on W", "0.38: up, filled, 66% on W, 33% on Se", "0.68: up, filled, 52% on W, 48% on Se", "1.97: up, empty, 54% on Se, 46% on W", "0.34: down, filled, 89% on Se, 11% on W", "0.64: down, filled, 67% on W, 33% on Se", "1.49: down, empty, 52% on W, 49% on Se", "1.96: down, empty, 54% on Se, 46% on W"], "r²SCAN+rVV10 with spin–orbit coupling": ["0.13: filled", "0.21: filled", "0.40: filled", "0.51: filled", "0.94: empty", "1.33 (×2): empty"]}, "charge_correction_eV": 0.78, "nearest_atoms": ["Se 0.00 0.00 0.00", "Se 1.76 -0.28 1.74", "Se -1.75 -0.28 1.74", "Se 1.76 -0.28 -1.74", "Se -1.76 -0.28 -1.74", "Se 0.00 2.59 1.66", "Se 0.00 2.59 -1.66", "W -1.68 -2.15 0.00", "W 1.69 -2.15 0.00", "W -1.60 3.52 0.00", "W 1.62 3.52 0.00", "W 3.33 0.69 0.00", "W -3.33 0.68 0.00", "Se 0.00 -3.02 1.68", "Se 0.00 -3.02 -1.68"]}, {"charge": -2, "method": "HSE06", "net_spin_μB": 0, "structure": "One Se lies 0.63 Å sideways from a site of W, with 4 Se at 2.48 Å and 2 W at 2.76 Å. From it, that site's other neighbours are 2 Se at 3.06 Å.", "Bader_charges_e": ["Se +0.26"], "one_electron_levels_in_the_gap_eV": {"HSE06": ["0.12: filled, 67% on Se, 33% on W", "0.42: filled, 88% on Se, 12% on W", "0.67: filled, 66% on W, 34% on Se", "1.08: filled, 51% on W, 49% on Se"], "r²SCAN+rVV10 with spin–orbit coupling": ["0.24 (×2): filled", "0.48 (×2): filled", "0.84 (×2): filled"]}, "charge_correction_eV": 3.13, "nearest_atoms": ["Se 0.00 0.00 0.00", "Se 1.74 -0.32 1.74", "Se -1.75 -0.32 1.74", "Se 1.74 -0.32 -1.74", "Se -1.75 -0.32 -1.74", "Se 0.00 2.54 1.70", "Se 0.00 2.54 -1.70", "W 1.68 -2.19 0.00", "W -1.68 -2.19 0.00", "W -1.62 3.45 0.00", "W 1.62 3.45 0.00", "W -3.34 0.63 0.00", "W 3.34 0.63 0.00", "Se 0.00 -3.06 1.67", "Se 0.00 -3.06 -1.68"], "next_states_found": [{"higher_by_eV": {"HSE06": 0.1}, "net_spin_μB": 0, "structure": "One Se lies 0.71 Å sideways from a site of W, with 6 Se at 2.47 (×2) and 2.87 (×4) Å and 2 W at 2.65 Å."}, {"higher_by_eV": {"HSE06": 0.46}, "net_spin_μB": 2, "structure": "One Se lies 0.84 Å sideways from a site of W, with 4 Se at 2.53 Å and 2 W at 2.64 Å. From it, that site's other neighbours are 2 Se at 3.18 Å."}]}], "lowest_neutral_shapes_of_the_search": [{"method": "r²SCAN+rVV10, roughly, in the small cell", "above_the_lowest_eV": 0.0, "net_spin_μB": 0, "structure": "One Se lies 0.72 Å sideways from a site of W, with 4 Se at 2.50 Å and 2 W at 2.73 Å. From it, that site's other neighbours are 2 Se at 3.08 Å."}, {"method": "r²SCAN+rVV10, roughly, in the small cell", "above_the_lowest_eV": 0.43, "net_spin_μB": 0, "structure": "One Se lies 0.63 Å sideways from a site of W, with 4 Se at 2.48 (×2) and 2.86 (×2) Å and 3 W at 2.67, 2.71 and 3.37 Å. From it, that site's other neighbours are 2 Se at 2.88 Å."}], "run_times": ["r²SCAN+rVV10 single point in our DFT code (48 atoms): 22 s on 4 vCPUs (AMD EPYC).", "r²SCAN+rVV10 rough relaxations of the search, up to eight in turn, in our DFT code, 18 runs (48 atoms): 43 to 1,335 s each on 4 vCPUs (AMD EPYC, Intel Xeon).", "relaxations with a learned potential, and not DFT (48 atoms): 15 s on one shared H100.", "relaxations with the learned potential PET-MAD, and not DFT (48 atoms): 65 s on 16 vCPUs (Intel Xeon).", "r²SCAN+rVV10 single point in our DFT code, 7 runs (108 atoms): 39 to 263 s each on 16 vCPUs (AMD EPYC, Intel Xeon, Intel Xeon 6975P-C).", "r²SCAN+rVV10 relaxation in our DFT code, 12 runs (108 atoms): 79 to 428 s each on 16 vCPUs (AMD EPYC, AMD EPYC 9R45, Intel Xeon, Intel Xeon 6975P-C, Intel Xeon Platinum 8488C).", "HSE06 single point in our DFT code (108 atoms): 206 s on 16 vCPUs (Intel Xeon).", "HSE06 relaxation in our DFT code, 11 runs (108 atoms): 185 to 1,089 s each on 16 vCPUs (AMD EPYC, Intel Xeon).", "HSE06 relaxation in our DFT code (108 atoms): 13 s on one H100.", "HSE06 search for a lower electronic state in our DFT code, 5 runs (108 atoms): 46 to 54 s each on one H100.", "r²SCAN+rVV10 search for a lower electronic state in our DFT code, 6 runs (108 atoms): 277 to 1,016 s each on 16 vCPUs (AMD EPYC, Intel Xeon).", "screened hybrid single point in our DFT code (108 atoms): 26 s on one H100.", "screened hybrid single point with a search for a lower electronic state in our DFT code, 5 runs (108 atoms): 46 to 145 s each on one H100.", "rev-vdW-DF2 single point in our DFT code (108 atoms): 39 s on 16 vCPUs (Intel Xeon).", "rev-vdW-DF2 relaxation with a search for a lower electronic state in our DFT code, 5 runs (108 atoms): 57 to 1,090 s each on 16 vCPUs (AMD EPYC, Intel Xeon).", "r²SCAN+rVV10 spin–orbit single point in our DFT code (108 atoms): 21 s on one H100.", "r²SCAN+rVV10 spin–orbit single point with a search for a lower electronic state in our DFT code, 5 runs (108 atoms): 25 to 45 s each on one H100."]}